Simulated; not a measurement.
{"formula": "Y3Ir2PtIn2Sn", "space_group": "Amm2", "property": "electric field gradients and quadrupole couplings", "method": {"name": "r²SCAN", "program": "dft", "known_error": "These runs use's own PAW data, which differ from the ground state's."}, "notes": ["The gradients are for atoms at rest. Vzz is the tensor's principal value of largest size. A coupling is the size of eQVzz/h, for the isotope's tabulated quadrupole moment Q (Stone, IAEA, INDC(NDS)-0833, 2021). A site's number counts its element's sites in the structure's order.", "Spin–orbit coupling is left out, which can move the gradients at and beside Ir, Pt, In and Sn. In our tests it moved some heavy elements' by next to nothing, and Bi's in Bi₂Se₃ by over half.", "At Y1, Y2, Pt, In and Sn, a coarser mesh of k-points may change the gradient by up to a quarter, or by 0.04 × 10²¹ V/m² where it is small.", "We haven't compared a gradient at Pt with measurement, so the known error doesn't cover it."], "caution": "Some of these results are doubtful; see the notes after them.", "values": {"sites": {"Y1": {"Vzz_1e21_V_per_m2": 3.26, "asymmetry": 0.62}, "Y2": {"Vzz_1e21_V_per_m2": 3.76, "asymmetry": 0.87}, "Ir": {"Vzz_1e21_V_per_m2": 34.8, "asymmetry": 0.29, "Vzz_axis": "along a", "isotope": "191Ir", "quadrupole_coupling_size_MHz": 687, "highest_NQR_line_MHz": 348}, "Pt": {"Vzz_1e21_V_per_m2": 13.7, "asymmetry": 0.3}, "In": {"Vzz_1e21_V_per_m2": 3.48, "asymmetry": 0.29, "isotope": "115In", "quadrupole_coupling_size_MHz": 65.1, "highest_NQR_line_MHz": 10.8}, "Sn": {"Vzz_1e21_V_per_m2": -7.69, "asymmetry": 0.73}}}, "structure": {"cell": {"a": 3.906, "b": 13.077, "c": 7.511}, "sites": [["Y", "2a", 0, 0, 0], ["Y", "4d", 0, 0.2041, 0.3887], ["Ir", "4e", 0.5, 0.1647, 0.0969], ["Pt", "2a", 0, 0, 0.5908], ["In", "4e", 0.5, 0.1312, 0.7238], ["Sn", "2b", 0.5, 0, 0.3333]], "relaxed_in": "r²SCAN", "starting_structure": "a calculated one from the Open Quantum Materials Database"}, "ground_state": {"method": "r²SCAN", "program": "dft", "energy_above_hull_meV_per_atom": 20, "magnetic_order": "none"}, "notes_on_the_results": {"notes": ["By Löwdin's projections in the DFT code, Ir's d orbitals hold 8.22 electrons, and dxy + dx²−y² − (dxz + dyz)/2 − dz² is −0.04, with z along the axis of Vzz. These counts move charge from anions to cations, so they compare only between sites with like neighbours, and to about 0.03 electron. A positive imbalance makes Vzz more positive, but uneven p orbitals, which aren't counted, often outweigh it.", "The gradient at Pt is what is left of large parts that cancel.", "The gradient at Ir is less sure than the known error says.", "Where the asymmetry is near 1, Vzz's sign and axis say little."]}, "run_times": {"this_property": ["r²SCAN single point with electric field gradients (9 atoms, 2,112 k-points): 4.8 min on 4 vCPUs (Intel Xeon).", "r²SCAN single point with electric field gradients on a coarser k-mesh as a check (9 atoms, 1,040 k-points): 88 s on 4 vCPUs (Intel Xeon).", "r²SCAN single point (9 atoms, 480 k-points): 52 s on 4 vCPUs (AMD EPYC).", "Together these used 28 vCPU-minutes."]}}